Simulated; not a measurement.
{"formula": "Ca2AgAu", "space_group": "Amm2", "property": "Bader charges", "method": {"name": "r²SCAN, with Bader's analysis of the density", "program": "our DFT code", "known_error": "In our tests on over 100 crystals, our DFT code's and VASP's mean charges of an element differed by 0.01 e in the median, and by about 0.3 e at most, in perchlorates, where our DFT code's match a calculation with all the electrons."}, "notes": ["A Bader charge is not an oxidation state: in a salt it's usually smaller, and in an alloy it also counts how the atoms share the space.", "Our own script averages the atoms' charges, and gives any maximum of the density on a bond between two like atoms of a non-metal or metalloid to those atoms.", "Electrons between the atoms, as in an electride, count as an atom's unless the density has a maximum there.", "The values leave out spin–orbit coupling."], "values": {"mean_charges_e": {"Ca": 1.38, "Ag": -1.19, "Au": -1.57}, "mean_basin_volumes_Å3": {"Ca": 15.4, "Ag": 34.8, "Au": 38.0}}, "structure": {"cell": {"a": 4.605, "b": 4.038, "c": 11.141}, "sites": [["Ca", "2a", 0, 0, 0], ["Ca", "2b", 0.5, 0, 0.2813], ["Ag", "2a", 0, 0, 0.7159], ["Au", "2b", 0.5, 0, 0.563]], "relaxed_in": "r²SCAN", "starting_structure": "a calculated one from the Open Quantum Materials Database"}, "ground_state": {"method": "r²SCAN", "program": "our DFT code", "energy_above_hull_meV_per_atom": 0, "magnetic_order": "none"}, "run_times": {"this_property": ["Our DFT code, r²SCAN single point with Bader charges (4 atoms, 2,112 k-points): 49 s on 4 vCPUs (AMD EPYC)."]}}